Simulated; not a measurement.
{"formula": "GdHO", "space_group": "F-43m", "property": "relaxed structure and formation energy", "method": {"name": "r²SCAN", "program": "dft", "known_error": "On oxides and halides in our tests, it missed measured formation enthalpies by 0.07 eV per atom and volumes by 1% on average. Its competing phases and elements may have used any of our builds. Put on one zero, their energies agreed within 0.13 meV per atom in nine of ten, but about one magnetic run in fifty ended in another state."}, "notes": ["A learned potential took the relaxation's first steps, and DFT finished it. No distortion of lower symmetry was looked for, except any that an order of spins or orbitals brings, so the crystal may be unstable against one.", "The hull is built from a list of measured and predicted phases of these elements, in the same method. Most of those were relaxed by a learned potential and then loosely by DFT, which in a few left the potential's cell as it was.", "The formation energy leaves out zero-point energy, which matters with so much hydrogen.", "The formation energy is relative to ferromagnetic hcp Gd, O₂ molecules and H₂ molecules.", "Its gap is called direct or indirect in the zone of the magnetic cell, which is 4 times as large as the crystal's primitive cell and folds its bands.", "The gap in r²SCAN is typically 20 to 30% too narrow, by our tests.", "r²SCAN can choose the wrong magnetic order, or give one to a crystal that really has none."], "values": {"formation_energy_eV_per_atom": -2.409, "energy_above_hull_meV_per_atom": 0, "cohesive_energy_eV_per_atom": 5.47, "band_gap_eV": 3.54, "gap_is_direct": false, "least_direct_gap_eV": 3.86, "density_g_per_cm3": 7.49, "volume_Å3_per_atom": 12.88, "magnetic_order": "antiferromagnetic", "kind_of_order_is_decided_in_this_method": true, "net_moment_μB_per_formula_unit": 0.0, "dimensions_of_bonding": 3, "is_polar": false, "nearest_neighbours_Å": {"Gd–H": 2.32, "Gd–O": 2.32}, "neighbours": {"Gd": "4 O at 2.32 Å and 4 H at 2.32 Å [GdO₄H₄ cube]", "O": "4 Gd at 2.32 Å", "H": "4 Gd at 2.32 Å"}, "shortest_distances_of_other_pairs_Å": {"Gd–Gd": 3.79}, "lowest_mixture_of_other_formulas": [{"formula": "Gd2O3", "space_group": "Ia-3", "share_of_atoms": 0.556, "formation_energy_eV_per_atom": -3.722, "structure_is_from": "the Materials Project"}, {"formula": "GdH3", "space_group": "P-3c1", "share_of_atoms": 0.444, "formation_energy_eV_per_atom": -0.674, "structure_is_from": "the Materials Project"}], "energy_above_that_mixture_meV_per_atom": -42}, "structure": {"cell": {"a": 5.367}, "sites": [["Gd", "4a", 0, 0, 0], ["O", "4c", 0.25, 0.25, 0.25], ["H", "4d", 0.75, 0.75, 0.75]], "relaxed_in": "r²SCAN", "before_relaxation": {"source": "a calculated one from the Open Quantum Materials Database", "space_group": "F-43m", "cell": {"a": 5.342}, "sites": [["Gd", "4a", 0, 0, 0], ["O", "4c", 0.25, 0.25, 0.25], ["H", "4d", 0.75, 0.75, 0.75]]}}, "notes_on_the_results": {"notes": ["Through its 4 O and 4 H, Gd shares edges with 12 Gd.", "Another structure of this formula, one built by analogy with a form of NdOH, in space group P4/nmm, lies 10 meV per atom above the crystal.", "The relaxed crystal is itself among the listed phases, one from OQMD."]}, "run_times": {"relaxation_and_ground_state": ["The learned potential PET-OMat, first guess at the structure, which DFT may not use (3 atoms): 8 s on 4 vCPUs (AMD EPYC).", "r²SCAN single point, 10 runs (spin-polarised): from 3 s (3 atoms, 6×6×6 k-mesh) to 44 s (12 atoms, 256 k-points) on 4 vCPUs, summing to 97 s.", "r²SCAN relaxation (3 atoms, 6×6×6 k-mesh, spin-polarised, 4 steps): 6 s on 4 vCPUs (Intel Xeon 6975P-C).", "r²SCAN single point with band energies, 3 runs (12 atoms, 256 k-points, spin-polarised): from 14 s (bands at 29 k-points) to 32 s (bands at 22 k-points) on 4 vCPUs, summing to 77 s.", "Together these used 13 vCPU-minutes."]}}